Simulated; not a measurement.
{"formula": "SnS2O6F2", "space_group": "P2_1/c", "property": "infrared spectrum", "method": {"name": "r²SCAN+rVV10, from the harmonic vibrations at Γ and the Born charges, with the response to a field in r²SCAN", "program": "dft", "known_error": "In our tests of r²SCAN on 200 measured infrared and Raman lines of 41 crystals, half of the frequencies were within 1.6% and nine in ten within 7%, soft ones worst, but no intensity was compared with a measurement."}, "notes": ["By symmetry, the optical modes are 33Ag + 33Bg, seen in Raman spectra alone; and 32Au + 31Bu, seen in infrared spectra alone.", "Only a few kinds of bond are examined in naming a mode's motion, so it may also stretch others.", "The lines are at their harmonic, transverse frequencies. Stability away from Γ wasn't calculated. Intensities are areas, averaged over directions and for a mole of the formula as it's written. A relative one has the largest as 100, and is null where symmetry forbids the line. Brackets give the direction of the field that is absorbed. Only the main shares of the kinetic energy are given.", "The values leave out spin–orbit coupling.", "The remaining notes are on the crystal's structure and ground state.", "The gap in r²SCAN+rVV10 is typically 20 to 30% too narrow, by our tests."], "structure": {"cell": {"a": 5.161, "b": 9.409, "c": 13.729, "beta": 111.14}, "sites": [["Sn", "4e", 0.011, 0.1982, 0.1669], ["S", "4e", 0.1571, 0.1855, 0.9302], ["S", "4e", 0.4556, 0.0066, 0.6885], ["O", "4e", -0.026, 0.0654, 0.9005], ["O", "4e", 0.1113, 0.2052, 0.3512], ["O", "4e", 0.2022, 0.2435, 0.033], ["O", "4e", 0.2454, 0.0886, 0.7116], ["O", "4e", 0.3236, 0.584, 0.8259], ["O", "4e", 0.461, 0.1168, 0.2421], ["F", "4e", 0.2925, 0.5617, 0.0795], ["F", "4e", 0.4531, 0.1251, 0.9425]], "relaxed_in": "r²SCAN+rVV10", "starting_structure": "a measured one from the Crystallography Open Database"}, "values": {"infrared_active_lines": 63, "strongest_line_cm-1": 1212, "its_intensity_km_per_mol": 1612, "total_intensity_km_per_mol": 7209, "highest_polar_longitudinal_frequency_cm-1": 1357, "lines": [{"frequency_cm-1": 26, "symmetry": "Ag", "relative_intensity": null, "raman_active": true, "kinetic_energy": "Sn 52%, O 21%, F 16%"}, {"frequency_cm-1": 34, "symmetry": "Bg", "relative_intensity": null, "raman_active": true, "kinetic_energy": "Sn 33%, O 33%, S 19%", "motion": "shifts SO₃F groups"}, {"frequency_cm-1": 38, "symmetry": "Au (∥ b)", "relative_intensity": 0, "raman_active": false, "kinetic_energy": "O 35%, F 27%, Sn 20%", "motion": "shifts SO₃F groups"}, {"frequency_cm-1": 40, "symmetry": "Ag", "relative_intensity": null, "raman_active": true, "kinetic_energy": "Sn 42%, F 25%, O 25%"}, {"frequency_cm-1": 43, "symmetry": "Bu (⊥ b)", "relative_intensity": 0, "raman_active": false, "kinetic_energy": "O 50%, F 41%", "motion": "turns SO₃F groups"}, {"frequency_cm-1": 43, "symmetry": "Bg", "relative_intensity": null, "raman_active": true, "kinetic_energy": "O 44%, Sn 23%, S 18%"}, {"frequency_cm-1": 46, "symmetry": "Au (∥ b)", "relative_intensity": 0, "raman_active": false, "kinetic_energy": "O 38%, F 34%, Sn 20%"}, {"frequency_cm-1": 50, "symmetry": "Ag", "relative_intensity": null, "raman_active": true, "kinetic_energy": "O 40%, Sn 22%, S 22%", "motion": "shifts SO₃F groups"}, {"frequency_cm-1": 55, "symmetry": "Bu (⊥ b)", "relative_intensity": 0, "raman_active": false, "kinetic_energy": "O 48%, F 36%"}, {"frequency_cm-1": 62, "symmetry": "Ag", "relative_intensity": null, "raman_active": true, "kinetic_energy": "O 34%, Sn 30%, S 20%", "motion": "shifts SO₃F groups"}, {"frequency_cm-1": 65, "symmetry": "Bg", "relative_intensity": null, "raman_active": true, "kinetic_energy": "O 48%, F 36%", "motion": "turns SO₃F groups"}, {"frequency_cm-1": 71, "symmetry": "Bu (⊥ b)", "relative_intensity": 3, "raman_active": false, "kinetic_energy": "O 46%, Sn 38%"}, {"frequency_cm-1": 77, "symmetry": "Ag", "relative_intensity": null, "raman_active": true, "kinetic_energy": "O 33%, Sn 33%, F 21%"}, {"frequency_cm-1": 77, "symmetry": "Bg", "relative_intensity": null, "raman_active": true, "kinetic_energy": "Sn 38%, O 33%, S 16%"}, {"frequency_cm-1": 77, "symmetry": "Au (∥ b)", "relative_intensity": 1, "raman_active": false, "kinetic_energy": "Sn 40%, F 28%, O 26%"}, {"frequency_cm-1": 79, "symmetry": "Bg", "relative_intensity": null, "raman_active": true, "kinetic_energy": "O 48%, F 19%, S 18%", "motion": "shifts SO₃F groups"}, {"frequency_cm-1": 85, "symmetry": "Au (∥ b)", "relative_intensity": 4, "raman_active": false, "kinetic_energy": "Sn 35%, O 32%, F 31%"}, {"frequency_cm-1": 86, "symmetry": "Ag", "relative_intensity": null, "raman_active": true, "kinetic_energy": "O 42%, Sn 26%, F 22%"}, {"frequency_cm-1": 87, "symmetry": "Bu (⊥ b)", "relative_intensity": 7, "raman_active": false, "kinetic_energy": "Sn 52%, F 21%, O 18%"}, {"frequency_cm-1": 89, "symmetry": "Au (∥ b)", "relative_intensity": 0, "raman_active": false, "kinetic_energy": "O 49%, S 19%, F 16%", "motion": "shifts SO₃F groups"}, {"frequency_cm-1": 90, "symmetry": "Ag", "relative_intensity": null, "raman_active": true, "kinetic_energy": "O 63%, F 31%", "motion": "turns SO₃F groups"}, {"frequency_cm-1": 91, "symmetry": "Bg", "relative_intensity": null, "raman_active": true, "kinetic_energy": "F 39%, O 33%, Sn 16%"}, {"frequency_cm-1": 91, "symmetry": "Bu (⊥ b)", "relative_intensity": 2, "raman_active": false, "kinetic_energy": "F 39%, O 37%, Sn 18%", "motion": "turns SO₃F groups"}, {"frequency_cm-1": 95, "symmetry": "Au (∥ b)", "relative_intensity": 0, "raman_active": false, "kinetic_energy": "O 61%, F 18%, S 16%"}, {"frequency_cm-1": 95, "symmetry": "Bu (⊥ b)", "relative_intensity": 3, "raman_active": false, "kinetic_energy": "O 52%, F 28%", "motion": "turns SO₃F groups"}, {"frequency_cm-1": 95, "symmetry": "Au (∥ b)", "relative_intensity": 0, "raman_active": false, "kinetic_energy": "O 41%, Sn 27%, F 17%"}, {"frequency_cm-1": 97, "symmetry": "Bg", "relative_intensity": null, "raman_active": true, "kinetic_energy": "O 48%, F 40%", "motion": "turns SO₃F groups"}, {"frequency_cm-1": 105, "symmetry": "Ag", "relative_intensity": null, "raman_active": true, "kinetic_energy": "O 36%, F 34%, Sn 17%"}, {"frequency_cm-1": 109, "symmetry": "Bu (⊥ b)", "relative_intensity": 0, "raman_active": false, "kinetic_energy": "O 38%, F 32%, S 21%", "motion": "shifts SO₃F groups"}, {"frequency_cm-1": 110, "symmetry": "Ag", "relative_intensity": null, "raman_active": true, "kinetic_energy": "O 37%, F 35%, S 17%", "motion": "shifts SO₃F groups"}, {"frequency_cm-1": 112, "symmetry": "Au (∥ b)", "relative_intensity": 3, "raman_active": false, "kinetic_energy": "O 46%, F 31%, S 16%"}, {"frequency_cm-1": 113, "symmetry": "Bg", "relative_intensity": null, "raman_active": true, "kinetic_energy": "Sn 37%, O 31%, F 23%"}, {"frequency_cm-1": 117, "symmetry": "Ag", "relative_intensity": null, "raman_active": true, "kinetic_energy": "O 41%, F 21%, Sn 20%", "motion": "shifts SO₃F groups"}, {"frequency_cm-1": 119, "symmetry": "Bu (⊥ b)", "relative_intensity": 3, "raman_active": false, "kinetic_energy": "O 50%, Sn 30%"}, {"frequency_cm-1": 120, "symmetry": "Bg", "relative_intensity": null, "raman_active": true, "kinetic_energy": "O 50%, Sn 21%, F 18%"}, {"frequency_cm-1": 120, "symmetry": "Au (∥ b)", "relative_intensity": 0, "raman_active": false, "kinetic_energy": "O 49%, F 27%"}, {"frequency_cm-1": 126, "symmetry": "Bu (⊥ b)", "relative_intensity": 0, "raman_active": false, "kinetic_energy": "O 68%, S 16%"}, {"frequency_cm-1": 127, "symmetry": "Ag", "relative_intensity": null, "raman_active": true, "kinetic_energy": "O 57%, F 21%"}, {"frequency_cm-1": 128, "symmetry": "Au (∥ b)", "relative_intensity": 0, "raman_active": false, "kinetic_energy": "Sn 37%, O 35%, F 16%"}, {"frequency_cm-1": 136, "symmetry": "Au (∥ b)", "relative_intensity": 3, "raman_active": false, "kinetic_energy": "O 60%, Sn 15%", "motion": "turns SO₃F groups"}, {"frequency_cm-1": 139, "symmetry": "Bg", "relative_intensity": null, "raman_active": true, "kinetic_energy": "F 42%, O 35%"}, {"frequency_cm-1": 146, "symmetry": "Bu (⊥ b)", "relative_intensity": 1, "raman_active": false, "kinetic_energy": "O 43%, Sn 28%, F 18%"}, {"frequency_cm-1": 146, "symmetry": "Bg", "relative_intensity": null, "raman_active": true, "kinetic_energy": "O 54%, Sn 24%, S 17%"}, {"frequency_cm-1": 157, "symmetry": "Ag", "relative_intensity": null, "raman_active": true, "kinetic_energy": "O 73%", "motion": "turns SO₃F groups"}, {"frequency_cm-1": 157, "symmetry": "Bg", "relative_intensity": null, "raman_active": true, "kinetic_energy": "O 61%, S 16%"}, {"frequency_cm-1": 158, "symmetry": "Bu (⊥ b)", "relative_intensity": 0, "raman_active": false, "kinetic_energy": "O 74%, S 23%", "motion": "shifts SO₃F groups"}, {"frequency_cm-1": 162, "symmetry": "Bu (⊥ b)", "relative_intensity": 5, "raman_active": false, "kinetic_energy": "O 62%, Sn 20%", "motion": "turns SO₃F groups"}, {"frequency_cm-1": 163, "symmetry": "Bg", "relative_intensity": null, "raman_active": true, "kinetic_energy": "O 44%, Sn 39%"}, {"frequency_cm-1": 167, "symmetry": "Ag", "relative_intensity": null, "raman_active": true, "kinetic_energy": "O 55%, Sn 24%"}, {"frequency_cm-1": 169, "symmetry": "Au (∥ b)", "relative_intensity": 0, "raman_active": false, "kinetic_energy": "O 60%, Sn 16%", "motion": "turns SO₃F groups"}, {"frequency_cm-1": 172, "symmetry": "Ag", "relative_intensity": null, "raman_active": true, "kinetic_energy": "O 81%", "motion": "turns SO₃F groups"}, {"frequency_cm-1": 191, "symmetry": "Bg", "relative_intensity": null, "raman_active": true, "kinetic_energy": "O 90%", "motion": "turns SO₃F groups"}, {"frequency_cm-1": 195, "symmetry": "Au (∥ b)", "relative_intensity": 2, "raman_active": false, "kinetic_energy": "O 73%"}, {"frequency_cm-1": 207, "symmetry": "Ag", "relative_intensity": null, "raman_active": true, "kinetic_energy": "O 88%", "motion": "turns SO₃F groups"}, {"frequency_cm-1": 209, "symmetry": "Au (∥ b)", "relative_intensity": 2, "raman_active": false, "kinetic_energy": "O 84%", "motion": "turns SO₃F groups"}, {"frequency_cm-1": 224, "symmetry": "Bu (⊥ b)", "relative_intensity": 6, "raman_active": false, "kinetic_energy": "O 74%", "motion": "stretches Sn–O"}, {"frequency_cm-1": 234, "symmetry": "Bg", "relative_intensity": null, "raman_active": true, "kinetic_energy": "O 65%, Sn 17%", "motion": "stretches Sn–O"}, {"frequency_cm-1": 395, "symmetry": "Au (∥ b)", "relative_intensity": 0, "raman_active": false, "kinetic_energy": "O 68%, F 31%", "motion": "bends SO₃F groups"}, {"frequency_cm-1": 396, "symmetry": "Ag", "relative_intensity": null, "raman_active": true, "kinetic_energy": "O 67%, F 32%", "motion": "bends SO₃F groups"}, {"frequency_cm-1": 398, "symmetry": "Bu (⊥ b)", "relative_intensity": 0, "raman_active": false, "kinetic_energy": "O 69%, F 30%", "motion": "bends SO₃F groups"}, {"frequency_cm-1": 400, "symmetry": "Bg", "relative_intensity": null, "raman_active": true, "kinetic_energy": "O 67%, F 31%", "motion": "bends SO₃F groups"}, {"frequency_cm-1": 404, "symmetry": "Au (∥ b)", "relative_intensity": 0, "raman_active": false, "kinetic_energy": "O 67%, F 31%", "motion": "bends SO₃F groups"}, {"frequency_cm-1": 404, "symmetry": "Bu (⊥ b)", "relative_intensity": 1, "raman_active": false, "kinetic_energy": "O 73%, F 26%", "motion": "bends SO₃F groups"}, {"frequency_cm-1": 404, "symmetry": "Ag", "relative_intensity": null, "raman_active": true, "kinetic_energy": "O 72%, F 28%", "motion": "bends SO₃F groups"}, {"frequency_cm-1": 405, "symmetry": "Au (∥ b)", "relative_intensity": 0, "raman_active": false, "kinetic_energy": "O 73%, F 26%", "motion": "bends SO₃F groups"}, {"frequency_cm-1": 405, "symmetry": "Bg", "relative_intensity": null, "raman_active": true, "kinetic_energy": "O 72%, F 25%", "motion": "bends SO₃F groups"}, {"frequency_cm-1": 407, "symmetry": "Ag", "relative_intensity": null, "raman_active": true, "kinetic_energy": "O 66%, F 32%", "motion": "bends SO₃F groups"}, {"frequency_cm-1": 408, "symmetry": "Bu (⊥ b)", "relative_intensity": 0, "raman_active": false, "kinetic_energy": "O 68%, F 30%", "motion": "bends SO₃F groups"}, {"frequency_cm-1": 408, "symmetry": "Bg", "relative_intensity": null, "raman_active": true, "kinetic_energy": "O 66%, F 32%", "motion": "bends SO₃F groups"}, {"frequency_cm-1": 409, "symmetry": "Bu (⊥ b)", "relative_intensity": 0, "raman_active": false, "kinetic_energy": "O 66%, F 32%", "motion": "bends SO₃F groups"}, {"frequency_cm-1": 413, "symmetry": "Ag", "relative_intensity": null, "raman_active": true, "kinetic_energy": "O 68%, F 31%", "motion": "bends SO₃F groups"}, {"frequency_cm-1": 415, "symmetry": "Bg", "relative_intensity": null, "raman_active": true, "kinetic_energy": "O 69%, F 29%", "motion": "bends SO₃F groups"}, {"frequency_cm-1": 416, "symmetry": "Au (∥ b)", "relative_intensity": 0, "raman_active": false, "kinetic_energy": "O 71%, F 27%", "motion": "bends SO₃F groups"}, {"frequency_cm-1": 537, "symmetry": "Au (∥ b)", "relative_intensity": 0, "raman_active": false, "kinetic_energy": "O 55%, F 29%, S 16%", "motion": "bends SO₃F groups"}, {"frequency_cm-1": 538, "symmetry": "Ag", "relative_intensity": null, "raman_active": true, "kinetic_energy": "O 55%, F 30%, S 15%", "motion": "bends SO₃F groups"}, {"frequency_cm-1": 539, "symmetry": "Bu (⊥ b)", "relative_intensity": 4, "raman_active": false, "kinetic_energy": "O 56%, F 28%, S 16%", "motion": "bends SO₃F groups"}, {"frequency_cm-1": 544, "symmetry": "Bg", "relative_intensity": null, "raman_active": true, "kinetic_energy": "O 56%, F 30%", "motion": "bends SO₃F groups"}, {"frequency_cm-1": 545, "symmetry": "Bu (⊥ b)", "relative_intensity": 2, "raman_active": false, "kinetic_energy": "O 54%, F 32%", "motion": "bends SO₃F groups"}, {"frequency_cm-1": 545, "symmetry": "Au (∥ b)", "relative_intensity": 0, "raman_active": false, "kinetic_energy": "O 55%, F 31%", "motion": "bends SO₃F groups"}, {"frequency_cm-1": 545, "symmetry": "Ag", "relative_intensity": null, "raman_active": true, "kinetic_energy": "O 54%, F 32%", "motion": "bends SO₃F groups"}, {"frequency_cm-1": 545, "symmetry": "Bg", "relative_intensity": null, "raman_active": true, "kinetic_energy": "O 54%, F 33%", "motion": "bends SO₃F groups"}, {"frequency_cm-1": 561, "symmetry": "Ag", "relative_intensity": null, "raman_active": true, "kinetic_energy": "O 65%, S 26%", "motion": "bends SO₃F groups"}, {"frequency_cm-1": 561, "symmetry": "Au (∥ b)", "relative_intensity": 4, "raman_active": false, "kinetic_energy": "O 66%, S 26%", "motion": "bends SO₃F groups"}, {"frequency_cm-1": 561, "symmetry": "Bg", "relative_intensity": null, "raman_active": true, "kinetic_energy": "O 66%, S 25%", "motion": "bends SO₃F groups"}, {"frequency_cm-1": 563, "symmetry": "Bu (⊥ b)", "relative_intensity": 1, "raman_active": false, "kinetic_energy": "O 67%, S 24%", "motion": "bends SO₃F groups"}, {"frequency_cm-1": 566, "symmetry": "Bu (⊥ b)", "relative_intensity": 2, "raman_active": false, "kinetic_energy": "O 66%, S 24%", "motion": "bends SO₃F groups"}, {"frequency_cm-1": 568, "symmetry": "Ag", "relative_intensity": null, "raman_active": true, "kinetic_energy": "O 67%, S 23%", "motion": "bends SO₃F groups"}, {"frequency_cm-1": 569, "symmetry": "Bg", "relative_intensity": null, "raman_active": true, "kinetic_energy": "O 69%, S 22%", "motion": "bends SO₃F groups"}, {"frequency_cm-1": 570, "symmetry": "Au (∥ b)", "relative_intensity": 0, "raman_active": false, "kinetic_energy": "O 68%, S 23%", "motion": "bends SO₃F groups"}, {"frequency_cm-1": 581, "symmetry": "Au (∥ b)", "relative_intensity": 1, "raman_active": false, "kinetic_energy": "O 72%, S 20%", "motion": "bends SO₃F groups"}, {"frequency_cm-1": 583, "symmetry": "Bu (⊥ b)", "relative_intensity": 0, "raman_active": false, "kinetic_energy": "O 72%, S 21%", "motion": "bends SO₃F groups"}, {"frequency_cm-1": 585, "symmetry": "Ag", "relative_intensity": null, "raman_active": true, "kinetic_energy": "O 72%, S 20%", "motion": "bends SO₃F groups"}, {"frequency_cm-1": 586, "symmetry": "Bg", "relative_intensity": null, "raman_active": true, "kinetic_energy": "O 72%, S 20%", "motion": "bends SO₃F groups"}, {"frequency_cm-1": 601, "symmetry": "Ag", "relative_intensity": null, "raman_active": true, "kinetic_energy": "O 73%, S 19%", "motion": "bends SO₃F groups"}, {"frequency_cm-1": 602, "symmetry": "Au (∥ b)", "relative_intensity": 0, "raman_active": false, "kinetic_energy": "O 73%, S 19%", "motion": "bends SO₃F groups"}, {"frequency_cm-1": 603, "symmetry": "Bu (⊥ b)", "relative_intensity": 5, "raman_active": false, "kinetic_energy": "O 73%, S 20%", "motion": "bends SO₃F groups"}, {"frequency_cm-1": 603, "symmetry": "Bg", "relative_intensity": null, "raman_active": true, "kinetic_energy": "O 73%, S 20%", "motion": "bends SO₃F groups"}, {"frequency_cm-1": 746, "symmetry": "Bu (⊥ b)", "relative_intensity": 20, "raman_active": false, "kinetic_energy": "F 48%, S 44%", "motion": "stretches S–F"}, {"frequency_cm-1": 747, "symmetry": "Au (∥ b)", "relative_intensity": 3, "raman_active": false, "kinetic_energy": "F 48%, S 44%", "motion": "stretches S–F"}, {"frequency_cm-1": 764, "symmetry": "Ag", "relative_intensity": null, "raman_active": true, "kinetic_energy": "F 48%, S 43%", "motion": "stretches S–F"}, {"frequency_cm-1": 767, "symmetry": "Bg", "relative_intensity": null, "raman_active": true, "kinetic_energy": "F 47%, S 43%", "motion": "stretches S–F"}, {"frequency_cm-1": 789, "symmetry": "Bu (⊥ b)", "relative_intensity": 20, "raman_active": false, "kinetic_energy": "F 50%, S 42%", "motion": "stretches S–F"}, {"frequency_cm-1": 793, "symmetry": "Au (∥ b)", "relative_intensity": 4, "raman_active": false, "kinetic_energy": "F 49%, S 41%", "motion": "stretches S–F"}, {"frequency_cm-1": 802, "symmetry": "Ag", "relative_intensity": null, "raman_active": true, "kinetic_energy": "F 48%, S 40%", "motion": "stretches S–F"}, {"frequency_cm-1": 810, "symmetry": "Bg", "relative_intensity": null, "raman_active": true, "kinetic_energy": "F 47%, S 40%", "motion": "stretches S–F"}, {"frequency_cm-1": 1057, "symmetry": "Bu (⊥ b)", "relative_intensity": 15, "raman_active": false, "kinetic_energy": "O 88%", "motion": "stretches S–O symmetrically"}, {"frequency_cm-1": 1065, "symmetry": "Au (∥ b)", "relative_intensity": 0, "raman_active": false, "kinetic_energy": "O 86%", "motion": "stretches S–O symmetrically"}, {"frequency_cm-1": 1070, "symmetry": "Ag", "relative_intensity": null, "raman_active": true, "kinetic_energy": "O 85%", "motion": "stretches S–O symmetrically"}, {"frequency_cm-1": 1071, "symmetry": "Au (∥ b)", "relative_intensity": 2, "raman_active": false, "kinetic_energy": "O 91%", "motion": "stretches S–O symmetrically"}, {"frequency_cm-1": 1071, "symmetry": "Bg", "relative_intensity": null, "raman_active": true, "kinetic_energy": "O 86%", "motion": "stretches S–O symmetrically"}, {"frequency_cm-1": 1074, "symmetry": "Bu (⊥ b)", "relative_intensity": 7, "raman_active": false, "kinetic_energy": "O 91%", "motion": "stretches S–O symmetrically"}, {"frequency_cm-1": 1080, "symmetry": "Ag", "relative_intensity": null, "raman_active": true, "kinetic_energy": "O 89%", "motion": "stretches S–O symmetrically"}, {"frequency_cm-1": 1081, "symmetry": "Bg", "relative_intensity": null, "raman_active": true, "kinetic_energy": "O 88%", "motion": "stretches S–O symmetrically"}, {"frequency_cm-1": 1161, "symmetry": "Ag", "relative_intensity": null, "raman_active": true, "kinetic_energy": "O 55%, S 45%", "motion": "stretches S–O antisymmetrically"}, {"frequency_cm-1": 1161, "symmetry": "Au (∥ b)", "relative_intensity": 70, "raman_active": false, "kinetic_energy": "O 55%, S 45%", "motion": "stretches S–O antisymmetrically"}, {"frequency_cm-1": 1178, "symmetry": "Bg", "relative_intensity": null, "raman_active": true, "kinetic_energy": "O 55%, S 45%", "motion": "stretches S–O antisymmetrically"}, {"frequency_cm-1": 1198, "symmetry": "Bu (⊥ b)", "relative_intensity": 49, "raman_active": false, "kinetic_energy": "O 54%, S 45%", "motion": "stretches S–O antisymmetrically"}, {"frequency_cm-1": 1210, "symmetry": "Ag", "relative_intensity": null, "raman_active": true, "kinetic_energy": "O 53%, S 46%", "motion": "stretches S–O antisymmetrically"}, {"frequency_cm-1": 1212, "symmetry": "Bu (⊥ b)", "relative_intensity": 100, "raman_active": false, "kinetic_energy": "O 53%, S 46%", "motion": "stretches S–O antisymmetrically"}, {"frequency_cm-1": 1257, "symmetry": "Au (∥ b)", "relative_intensity": 36, "raman_active": false, "kinetic_energy": "O 55%, S 45%", "motion": "stretches S–O antisymmetrically"}, {"frequency_cm-1": 1259, "symmetry": "Bg", "relative_intensity": null, "raman_active": true, "kinetic_energy": "O 55%, S 45%", "motion": "stretches S–O antisymmetrically"}, {"frequency_cm-1": 1293, "symmetry": "Ag", "relative_intensity": null, "raman_active": true, "kinetic_energy": "O 55%, S 45%", "motion": "stretches S–O antisymmetrically"}, {"frequency_cm-1": 1301, "symmetry": "Bu (⊥ b)", "relative_intensity": 12, "raman_active": false, "kinetic_energy": "O 55%, S 44%", "motion": "stretches S–O antisymmetrically"}, {"frequency_cm-1": 1306, "symmetry": "Bg", "relative_intensity": null, "raman_active": true, "kinetic_energy": "O 55%, S 45%", "motion": "stretches S–O antisymmetrically"}, {"frequency_cm-1": 1307, "symmetry": "Au (∥ b)", "relative_intensity": 15, "raman_active": false, "kinetic_energy": "O 56%, S 44%", "motion": "stretches S–O antisymmetrically"}, {"frequency_cm-1": 1310, "symmetry": "Ag", "relative_intensity": null, "raman_active": true, "kinetic_energy": "O 56%, S 44%", "motion": "stretches S–O antisymmetrically"}, {"frequency_cm-1": 1313, "symmetry": "Au (∥ b)", "relative_intensity": 2, "raman_active": false, "kinetic_energy": "O 55%, S 44%", "motion": "stretches S–O antisymmetrically"}, {"frequency_cm-1": 1330, "symmetry": "Bg", "relative_intensity": null, "raman_active": true, "kinetic_energy": "O 56%, S 44%", "motion": "stretches S–O antisymmetrically"}, {"frequency_cm-1": 1332, "symmetry": "Bu (⊥ b)", "relative_intensity": 18, "raman_active": false, "kinetic_energy": "O 56%, S 44%", "motion": "stretches S–O antisymmetrically"}]}, "ground_state": {"method": "r²SCAN+rVV10", "program": "dft", "energy_above_hull_meV_per_atom": 47, "magnetic_order": "none"}, "notes_on_the_results": {"notes": ["The Born charges, as means over directions and each element's atoms, are 3.47 for Sn, 3.83 for S, −1.55 for O and −0.91 for F. A line's dipole needn't follow from the mean Born charges, since their principal values run from 2.97 to 4.78 for S, from −3.34 to −0.64 for O and from −1.64 to −0.49 for F.", "The remaining notes are on the crystal's structure and ground state.", "Its volume ends 5% smaller than in the measured structure from which it began. The calculation leaves out thermal and zero-point expansion."]}, "run_times": {"this_property": ["r²SCAN+rVV10 finite-difference Γ-point phonons with their ground state (44 atoms, 16 k-points): 5.8 min on 16 vCPUs (AMD EPYC).", "r²SCAN DFPT permittivity and Born charges with their ground state (44 atoms, 16 k-points, further k-points of its own for the field's response): 51 s on 16 vCPUs (AMD EPYC).", "Together these used 1.8 vCPU-hours."]}}